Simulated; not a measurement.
{"formula": "Fe2WO6", "space_group": "Pnnm", "property": "relaxed structure and formation energy", "method": {"name": "r²SCAN+U (U = 2.5 eV on Fe and 3 eV on W)", "program": "dft", "known_error": "On oxides and halides with a U in our tests, it missed measured formation enthalpies by 0.03 eV per atom and volumes by 1% on average. Its competing phases and elements may have used any of our builds. Put on one zero, their energies agreed within 0.13 meV per atom in nine of ten, but about one magnetic run in fifty ended in another state."}, "notes": ["A learned potential took the relaxation's first steps, and DFT finished it. No distortion of lower symmetry was looked for, except any that an order of spins or orbitals brings, so the crystal may be unstable against one.", "The values with spin–orbit coupling rest on a further run, with no atom moved and the spins started along c. All the others leave it out.", "The hull is built from a list of measured and predicted phases of these elements, in the same method. Most of those were relaxed by a learned potential and then loosely by DFT, which in a few left the potential's cell as it was.", "The energies of the metals with a U, and of O₂, F₂ and Cl₂, each have a shift that is fitted to measured formation enthalpies.", "A label such as O1 counts that element's sites, in the structure's order.", "The formation energy is relative to Fe's fitted energy, W's fitted energy and O₂'s fitted energy.", "The formation energy isn't corrected for spin–orbit coupling.", "In our tests on oxides, the gap in r²SCAN with a U missed measured ones by 0.5 eV on average, and was about as often too wide as too narrow.", "r²SCAN+U can choose the wrong magnetic order, or give one to a crystal that really has none."], "structure": {"cell": {"a": 4.711, "b": 5.101, "c": 8.497}, "sites": [["Fe", "4e", 0, 0, 0.1923], ["W", "2c", 0, 0.5, 0], ["O", "4g", 0.1972, 0.1796, 0], ["O", "8h", 0.2298, 0.6577, 0.1639]], "relaxed_in": "r²SCAN+U (U = 2.5 eV on Fe and 3 eV on W)", "before_relaxation": {"source": "a calculated one from the Alexandria database", "space_group": "Pnnm", "cell": {"a": 4.795, "b": 5.2, "c": 8.593}, "sites": [["Fe", "4e", 0, 0, 0.1902], ["W", "2c", 0, 0.5, 0], ["O", "4g", 0.1955, 0.1771, 0], ["O", "8h", 0.2295, 0.6565, 0.1642]]}}, "values": {"formation_energy_eV_per_atom": -1.846, "energy_above_hull_meV_per_atom": 78, "band_gap_eV": 2.33, "gap_is_direct": true, "least_direct_gap_eV": 2.33, "density_g_per_cm3": 6.37, "volume_Å3_per_atom": 11.34, "magnetic_order": "antiferromagnetic", "kind_of_order_is_decided_in_this_method": true, "net_moment_μB_per_formula_unit": 0.0, "band_gap_with_spin_orbit_eV": 2.31, "dimensions_of_bonding": 3, "is_polar": false, "nearest_neighbours_Å": {"W–O": 1.88, "Fe–O": 1.94}, "neighbours": {"Fe": "6 O (2 at 1.94, 2 at 2.07 and 2 at 2.09 Å) [FeO₆ octahedron, angles 77 to 102°]", "W": "6 O (2 at 1.88 and 4 at 1.94 Å) [WO₆ octahedron, angles 85 to 95°]", "O1": "1 W at 1.88 Å and 2 Fe at 2.09 Å", "O2": "1 W at 1.94 Å and 2 Fe at 1.94 and 2.07 Å"}, "shortest_distances_of_other_pairs_Å": {"Fe–W": 3.03, "Fe–Fe": 3.27}, "lowest_mixture_of_other_formulas": [{"formula": "Fe2O3", "space_group": "R-3c", "share_of_atoms": 0.556, "formation_energy_eV_per_atom": -1.703, "structure_is_from": "the Materials Project"}, {"formula": "WO3", "space_group": "Pbcn", "share_of_atoms": 0.444, "formation_energy_eV_per_atom": -2.2, "structure_is_from": "the Materials Project"}], "energy_above_that_mixture_meV_per_atom": 78}, "measured": ["Measured on Fe2WO6 (Pbcn): volume 10.59 Å³/atom (diffraction)."], "notes_on_the_results": {"notes": ["Through its 6 O, Fe shares edges with 1 Fe and 2 W, and corners with 4 Fe (Fe–O–Fe 128°) and 2 W. Through its 6 O, W shares edges with 4 Fe, and corners with 4 Fe.", "Another structure of this formula, a measured one (COD 2310464) in space group Pbcn, lies 68 meV per atom below the crystal. That structure has a formation energy of −1.914 eV per atom and 10.6 Å³ per atom, and is listed with 36 atoms in its primitive cell. On its own mesh of k-points, that structure's gap is 2.1 eV in r²SCAN+U (a full calculation may find another magnetic order, and a gap that differs by about 1 eV).", "Occupations of the d shells' natural orbitals, out of 1 for each spin, with U = 2.5 eV on Fe and 3 eV on W: Fe, majority 1.00 × 2, 0.99 × 3 and minority 0.25 × 2, 0.11, 0.09 × 2; W, 0.41, 0.39, 0.35, 0.32, 0.31 in both spins.", "The band gap is direct, at Γ."]}, "run_times": {"relaxation_and_ground_state": ["The learned potential PET-OMat, first guess at the structure, which DFT may not use (18 atoms): 8 s on 4 vCPUs (AMD EPYC).", "r²SCAN+U single point, 14 runs: from 11 s (18 atoms, 48 k-points, light settings) to 40 s (36 atoms, 24 k-points, spin-polarised, light settings) on 4 vCPUs (AMD EPYC), summing to 5.4 min.", "r²SCAN+U single point, 8 runs (spin-polarised): from 10 s (36 atoms, 24 k-points, light settings) to 18 s (18 atoms, 180 k-points) on 16 vCPUs (AMD EPYC), summing to 1.7 min.", "r²SCAN+U relaxation, 2 runs (18 atoms, 48 k-points, spin-polarised): 15 s (6 steps) and 17 s (7 steps) on 16 vCPUs (AMD EPYC).", "r²SCAN+U single point with band energies, 2 runs (18 atoms, 180 k-points, spin-polarised): 9 s (bands at 4 k-points) and 31 s (bands at 80 k-points) on 16 vCPUs (AMD EPYC).", "r²SCAN+U single point with band energies (18 atoms, 36 k-points, bands at 11 k-points, spin-polarised): 25 s on 4 vCPUs (AMD EPYC).", "r²SCAN+U+SOC single point with band energies (18 atoms, 36 k-points, bands at 11 k-points): 19 s on 16 vCPUs (AMD EPYC).", "Together these used 75 vCPU-minutes."]}}